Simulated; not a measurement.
{"conductor": "Cu (fcc)", "grain_boundary": "asymmetric 52.2° boundary (3 -4 0)/(2 -11 10) (Σ75)", "guest": "F", "series": ["One F atom in each repeat of the asymmetric 52.2° boundary (3 -4 0)/(2 -11 10) (Σ75) of Cu (fcc)"], "method_of_the_energies": "Plane-wave PAW DFT in our DFT code, at 0 K, without vibrations or spin–orbit coupling. The periodic cell has 251 atoms, and two boundaries about 15 Å apart, which an inversion makes alike. r²SCAN relaxed its atoms (to 0.015 eV/Å, on a coarser mesh, and without the program's test for saddles) and its third vector. The energies are single points on a mesh of 20 k-points in the whole zone, in a single layer along the normal, with a Gaussian smearing of 0.15 eV extrapolated to none, and with the search for lower electronic states on. Those in PBEsol and RPBE are on r²SCAN's structures, scaled evenly to each method's own bulk volume. The plane waves fade out smoothly around 570 eV in r²SCAN, 510 eV in PBEsol and 510 eV in RPBE. The segregation energy is the cost of moving the guest to the boundary from the perfect crystal, so a negative one favours the boundary. In the perfect crystal the guest has the lowest of 3 forms that r²SCAN relaxed, in holes that a learned potential proposed or in an atom's place. That cell is fixed, and has 144 sites and 78 k-points. Any of the host's atoms that are gained or lost count at the bulk's energy. The clean boundary has the same cutoffs and k-points.", "method_of_the_resistance": "Landauer transmission at zero bias between two semi-infinite perfect crystals, from plane-wave PAW DFT in our DFT code, in r²SCAN, PBEsol and LAK (the meta-GGA of Lebeda, Aschebrock and Kümmel), all on one structure. The junction's potential comes from a slab of 379 atoms, with about 15 Å or more of each crystal, k-points that span 38 Å or more, a Gaussian smearing of 0.1 eV and no search for lower electronic states. Each crystal's potential comes from a bulk run of its own. The plane waves fade out smoothly around 570 eV in r²SCAN, 510 eV in PBEsol and 570 eV in LAK. The conductance per area, G, is averaged over the electrons' energies at 300 K, with the atoms at rest, and is summed over 62 inequivalent k-points in r²SCAN, on a fixed mesh of 12×10. With G₁ and G₂ the perfect crystals' ballistic conductances, the specific resistance is 1/G − (1/G₁ + 1/G₂)/2, a formula that takes the arriving electrons' directions to be randomised. 1 fΩ m² is 10⁻¹⁵ Ω m². The junction is one boundary of the periodic cell, cut midway to the next on each side, and not relaxed again. The program's second, refined self-consistent run was left out.", "structure_found_by": "The clean boundary is the lowest that r²SCAN relaxed after a search on learned potentials. The learned potential PET-MAD relaxed one F atom in each of 176 of the boundary's holes, which gave 62 unlike sites that lie within 4 Å of its plane and beside a disturbed atom. This series takes that potential's three lowest, and others spread evenly over its ranks. This one was number 9 from the lowest, and r²SCAN relaxed it, with no annealing. The guests repeat with the cell.", "tests": "For three lone O and C atoms at such boundaries in Ru and Cu, finer meshes at the boundary changed the segregation energy by at most 0.025 eV (2.5%). A finer sum over k-points, with 15 Å of each crystal in place of 11, changed the added resistance by at most 3% of itself. Thicker grains weren't tested with a guest. Without one, grains about 1.7 times as thick changed the resistance by 7% in MoSi2, by 4% in Cu and by under 2% in seven other conductors. On 15 ordered grain boundaries in 11 conductors, 25 Å of each crystal in the slab changed the resistance by at most 0.5%. As a second code, SIESTA with TBtrans repeated 21 of our smaller general boundaries and faults in PBEsol, on the same structures and by the same formula. Of those, 9 had guests, and all were drawn at random. Our DFT code's whole resistance differed from SIESTA's by a median 0.9%, and by at most 19%.", "lab_check": "We found no usable measurement of what a known amount of an impurity adds to a boundary's resistance. On elemental metals' clean boundaries this method missed its lab check, as in earlier studies, since real polycrystals resisted up to several times as much. These energies haven't been compared with measurements.", "geometry": {"chosen": "At random, from the boundaries with unlike planes on the two sides that fit a small periodic cell, are turned by over 15° and lie over 10° from a symmetric one, leaving out those near Σ3 to Σ11. It stands for a general boundary, but isn't a draw from a real film's.", "lower grain": {"plane": "(3 -4 0)", "along_x": "[4 3 1]"}, "upper grain": {"plane": "(2 -11 10)", "along_x": "[5 0 -1]"}, "disorientation_deg": 52.2, "that_smallest_equivalent_rotation's_axis_from_the_boundary's_normal_deg": 90, "sigma": 75, "largest_strain_of_either_grain_in_the_plane_percent": 0.0, "r²SCAN_lattice_constants_A": [3.576, 3.576, 3.576]}, "guests_per_nm2": 1.04, "segregation_energy_eV": {"r²SCAN": -0.99, "PBEsol": -0.96, "RPBE": -0.81}, "resistance": {"r²SCAN": {"specific_resistance_fOhm_m2": 0.286, "conductance_per_fOhm_m2": 0.8752, "perfect_crystal's_ballistic_conductance_per_fOhm_m2": 1.17, "percent_of_channels_reflected": 25.1, "percent_that_must_reflect_for_want_of_a_channel_at_the_same_wavevector_of_this_cell": 3.0, "change_in_the_resistance_on_every_other_k_point_percent": 1.2}, "PBEsol": {"specific_resistance_fOhm_m2": 0.283, "conductance_per_fOhm_m2": 0.8787, "perfect_crystal's_ballistic_conductance_per_fOhm_m2": 1.17, "percent_of_channels_reflected": 24.8, "percent_that_must_reflect_for_want_of_a_channel_at_the_same_wavevector_of_this_cell": 3.0, "change_in_the_resistance_on_every_other_k_point_percent": 1.1}, "LAK": {"specific_resistance_fOhm_m2": 0.295, "conductance_per_fOhm_m2": 0.868, "perfect_crystal's_ballistic_conductance_per_fOhm_m2": 1.17, "percent_of_channels_reflected": 25.6, "percent_that_must_reflect_for_want_of_a_channel_at_the_same_wavevector_of_this_cell": 3.0, "change_in_the_resistance_on_every_other_k_point_percent": 0.8}}, "its_range_across_methods_as_percent_of_their_mean": 4.2, "resistivity_that_one_such_boundary_across_a_line_every_10_nm_would_add_uOhm_cm": {"r²SCAN": 2.86, "PBEsol": 2.83, "LAK": 2.95}, "the_clean_boundary": {"r²SCAN_energy_J_m2": 0.93, "specific_resistance_fOhm_m2": {"r²SCAN": 0.196, "PBEsol": 0.195, "LAK": 0.202}}, "added_resistance": {"fOhm_m2": {"r²SCAN": 0.091, "PBEsol": 0.087, "LAK": 0.093}, "as_percent_of_the_clean": {"r²SCAN": 46.3, "PBEsol": 44.8, "LAK": 46.0}, "agreement": "Every method has the resistance rise.", "fOhm_m2_on_every_other_k_point": {"r²SCAN": 0.091, "PBEsol": 0.088, "LAK": 0.094}}, "the_boundary": {"about": "In r²SCAN, against the perfect crystal with as many atoms. An atom is disturbed if its dozen or so nearest neighbours lie, as a root mean square, over 0.25 Å from their places on either side. Those counts, the distances and the holes are of the host's atoms alone. A guest's neighbours reach to 1.25 times its shortest bond to another element, allowing for the atoms' sizes.", "guests": [{"height_over_the_boundary's_plane_A": -1.1, "neighbours_A": [["Cu", 2.07], ["Cu", 2.09], ["Cu", 2.13], ["Cu", 2.21], ["Cu", 2.36]], "Voronoi_volume_A3": 11.0, "Bader_charge_e": -0.77}], "the_guest_in_the_bulk": {"sort": "in an atom's place", "neighbours_A": [["Cu", 2.24], ["Cu", 2.27], ["Cu", 2.28], ["Cu", 2.55], ["Cu", 2.57], ["Cu", 2.58], ["Cu", 2.6], ["Cu", 2.61], ["Cu", 2.62]], "Voronoi_volume_A3": 11.7, "Bader_charge_e": -0.76}, "farthest_that_a_host_atom_moved_A": 0.9, "with_the_guests": {"repeat's_area_A2": 95.9, "excess_volume_A3_per_A2": 0.32, "disturbed_atoms_per_nm2": 41.7, "thickness_of_their_layer_A": 7.1, "change_in_pairs_within_3.05_A_per_nm2": {"Cu–Cu": -19.8}, "shortest_distances_A": {"Cu–Cu": {"here": 2.3, "in_the_bulk": 2.53}}, "roomiest_hole's_distance_to_its_atoms_A": {"here": 2.14, "in_the_bulk": 1.79}}, "clean": {"repeat's_area_A2": 95.9, "excess_volume_A3_per_A2": 0.21, "disturbed_atoms_per_nm2": 38.6, "thickness_of_their_layer_A": 5.9, "change_in_pairs_within_3.05_A_per_nm2": {"Cu–Cu": -10.4}, "shortest_distances_A": {"Cu–Cu": {"here": 2.29, "in_the_bulk": 2.53}}, "roomiest_hole's_distance_to_its_atoms_A": {"here": 2.0, "in_the_bulk": 1.79}}}, "structure": {"repeat_in_the_plane_A": [[9.1162, 0.0, 0.0], [2.1037, 10.5187, 0.0]], "lower_crystal": {"fills_the_heights_below_A": -0.179, "vectors_A": [[0.7012, 3.5062, 0.0], [-8.415, 3.5062, 0.0], [-2.4544, 0.4909, 0.3576]], "atoms_A": [["Cu", 9.817, 3.506, 0.0]]}, "atoms_between_A": [["Cu", 0.695, 3.506, -0.009], ["Cu", 0.0, 0.0, 0.0], ["Cu", 1.409, 7.012, 0.009], ["Cu", 8.068, 7.506, 0.354], ["Cu", 6.655, 0.488, 0.364], ["Cu", 7.362, 3.999, 0.368], ["Cu", 5.613, 7.998, 0.714], ["Cu", 4.906, 4.49, 0.715], ["Cu", 4.201, 0.975, 0.718], ["Cu", 2.453, 4.984, 1.058], ["Cu", 1.747, 1.466, 1.062], ["Cu", 3.153, 8.486, 1.067], ["Cu", 9.813, 8.974, 1.432], ["Cu", 8.402, 1.961, 1.433], ["Cu", 9.123, 5.48, 1.442], ["Cu", 6.663, 5.974, 1.774], ["Cu", 5.953, 2.452, 1.781], ["Cu", 7.352, 9.454, 1.796], ["Cu", 4.205, 6.469, 2.133], ["Cu", 3.501, 2.942, 2.143], ["Cu", 4.897, 9.939, 2.151], ["Cu", 1.043, 3.438, 2.47], ["Cu", 2.439, 10.439, 2.489], ["Cu", 1.754, 6.956, 2.524], ["Cu", 8.417, 7.443, 2.859], ["Cu", 7.721, 3.95, 2.863], ["Cu", 6.986, 0.396, 2.871], ["Cu", 5.255, 4.442, 3.194], ["Cu", 4.541, 0.889, 3.211], ["Cu", 5.95, 7.921, 3.241], ["Cu", 2.795, 4.934, 3.531], ["Cu", 2.093, 1.381, 3.55], ["Cu", 3.49, 8.412, 3.591], ["Cu", 8.735, 1.861, 3.911], ["Cu", 10.158, 8.908, 3.942], ["Cu", 9.489, 5.436, 3.981], ["Cu", 6.3, 2.392, 4.244], ["Cu", 7.02, 5.932, 4.266], ["Cu", 7.678, 9.363, 4.334], ["Cu", 3.855, 2.863, 4.639], ["Cu", 4.54, 6.415, 4.652], ["Cu", 5.238, 9.849, 4.672], ["Cu", 1.369, 3.347, 4.905], ["Cu", 2.769, 10.356, 4.977], ["Cu", 2.112, 6.928, 5.115], ["Cu", 8.115, 3.855, 5.314], ["Cu", 8.775, 7.386, 5.351], ["Cu", 7.296, 0.308, 5.398], ["Cu", 5.566, 4.374, 5.627], ["Cu", 4.866, 0.841, 5.673], ["Cu", 6.259, 7.817, 5.849], ["Cu", 3.092, 4.779, 5.948], ["Cu", 2.461, 1.297, 6.019], ["Cu", 3.827, 8.384, 6.18], ["Cu", 9.035, 1.773, 6.393], ["Cu", 10.413, 8.922, 6.515], ["Cu", 9.903, 5.416, 6.578], ["Cu", 6.665, 2.304, 6.653], ["Cu", 7.985, 9.262, 6.917], ["F", 7.037, 5.185, 6.942], ["Cu", 4.498, 6.273, 7.148], ["Cu", 5.556, 9.877, 7.25], ["Cu", 1.665, 3.146, 7.271], ["Cu", 4.338, 3.065, 7.305], ["Cu", 3.104, 10.354, 7.415], ["Cu", 8.029, 6.905, 7.59], ["Cu", 8.419, 3.724, 7.87], ["Cu", 2.288, 7.222, 7.878], ["Cu", 5.337, 0.793, 8.008], ["Cu", 7.771, 0.43, 8.172], ["Cu", 2.755, 4.884, 8.363], ["Cu", 5.868, 7.828, 8.439], ["Cu", 2.997, 1.458, 8.506], ["Cu", 6.08, 5.252, 8.778], ["Cu", 9.401, 8.438, 8.846], ["Cu", 6.416, 2.766, 8.98], ["Cu", 9.659, 5.804, 9.095], ["Cu", 3.706, 8.903, 9.27], ["Cu", 0.995, 0.902, 9.503], ["Cu", 0.972, 3.366, 9.513], ["Cu", 4.081, 6.449, 9.623], ["Cu", 7.252, 9.479, 9.718], ["Cu", 4.347, 3.83, 9.823], ["Cu", 7.575, 6.92, 10.031], ["Cu", 4.75, 1.415, 10.161], ["Cu", 7.899, 4.407, 10.26], ["Cu", 10.64, 9.899, 10.375], ["Cu", 8.18, 1.937, 10.395], ["Cu", 1.941, 7.425, 10.45], ["Cu", 5.051, 10.437, 10.778], ["Cu", 2.311, 4.957, 10.793], ["Cu", 5.482, 7.992, 10.935], ["Cu", 2.628, 2.396, 10.939], ["Cu", 5.788, 5.458, 11.192], ["Cu", 8.934, 8.457, 11.408], ["Cu", 6.53, 0.429, 11.408], ["Cu", 6.142, 2.981, 11.433], ["Cu", 9.296, 5.967, 11.627], ["Cu", 3.345, 8.975, 11.868], ["Cu", 9.629, 3.47, 11.892], ["Cu", 0.842, 0.958, 11.927], ["Cu", 3.701, 6.507, 12.106], ["Cu", 4.027, 3.99, 12.332], ["Cu", 6.842, 9.525, 12.345], ["Cu", 4.377, 1.489, 12.497], ["Cu", 7.192, 7.01, 12.544], ["Cu", 7.538, 4.52, 12.78], ["Cu", 10.354, 9.992, 12.906], ["Cu", 7.881, 1.997, 12.917], ["Cu", 1.583, 7.515, 12.991], ["Cu", 1.923, 5.025, 13.249], ["Cu", 2.623, 0.009, 13.374], ["Cu", 2.261, 2.517, 13.415], ["Cu", 5.104, 8.042, 13.46], ["Cu", 5.434, 5.539, 13.688], ["Cu", 5.785, 3.039, 13.898], ["Cu", 6.145, 0.526, 13.915], ["Cu", 8.586, 8.548, 13.931], ["Cu", 8.94, 6.055, 14.138], ["Cu", 9.272, 3.548, 14.359], ["Cu", 2.999, 9.058, 14.411], ["Cu", 0.52, 1.042, 14.42], ["Cu", 3.336, 6.566, 14.594], ["Cu", 3.672, 4.062, 14.823], ["Cu", 6.485, 9.587, 14.893], ["Cu", 4.02, 1.569, 14.933], ["Cu", 6.841, 7.079, 15.049]], "upper_crystal": {"fills_the_heights_above_A": 15.162, "vectors_A": [[9.1162, 0.0, 0.0], [2.1037, 10.5187, 0.0], [0.3506, -2.5011, 0.1192]], "atoms_A": [["Cu", 6.835, 7.079, 15.102]]}}, "run_times": ["relaxations of the guest in the boundary's holes, on the learned potential PET-MAD (251 atoms): 1,306 s on 32 vCPUs (AMD EPYC).", "r²SCAN relaxation of the boundary with its guest, in our DFT code (251 atoms): 16 s on one H100.", "r²SCAN single points of the grains' perfect crystals, in our DFT code, 2 runs (1 atoms): 9 to 13 s each on one H200.", "r²SCAN relaxation of the clean boundary, in our DFT code (249 atoms): 10 s on one H200.", "relaxations of the guest in the perfect crystal's holes, on the learned potential PET-MAD (145 atoms): 173 s on 32 vCPUs (AMD EPYC).", "r²SCAN relaxation of the guest in the perfect crystal, in our DFT code, 3 runs (144 to 145 atoms): 14 to 16 s each on one H200.", "r²SCAN single point of the perfect supercell, in our DFT code, 2 runs (144 atoms): 8 to 85 s each on one H200.", "r²SCAN single point of the guest in the perfect crystal, in our DFT code (144 atoms): 121 s on one H200.", "PBEsol relaxation of the bulk, in our DFT code (1 atoms): 6 s on 16 vCPUs (AMD EPYC).", "PBEsol single point of the guest in the perfect crystal, in our DFT code (144 atoms): 52 s on one H200.", "PBEsol single point of the perfect supercell, in our DFT code (144 atoms): 35 s on one H200.", "RPBE relaxation of the bulk, in our DFT code (1 atoms): 6 s on 16 vCPUs (AMD EPYC).", "RPBE single point of the guest in the perfect crystal, in our DFT code (144 atoms): 65 s on one H200.", "RPBE single point of the perfect supercell, in our DFT code (144 atoms): 41 s on one H200.", "r²SCAN single point of the bicrystal with its guests, in our DFT code (251 atoms): 107 s on one H100.", "PBEsol single point of the bicrystal with its guests, in our DFT code (251 atoms): 46 s on one H100.", "PBEsol single points of the grains' perfect crystals, in our DFT code (1 atoms): 14 s on one H200.", "RPBE single point of the bicrystal with its guests, in our DFT code (251 atoms): 51 s on one H100.", "RPBE single points of the grains' perfect crystals, in our DFT code (1 atoms): 12 s on one H200.", "r²SCAN single point of the bicrystal, in our DFT code (249 atoms): 96 s on one H200.", "PBEsol single point of the bicrystal, in our DFT code (249 atoms): 43 s on one H200.", "RPBE single point of the bicrystal, in our DFT code (249 atoms): 45 s on one H200.", "r²SCAN transmission in our DFT code (379 atoms): 317 s on one H100.", "PBEsol transmission in our DFT code (379 atoms): 233 s on one H100.", "LAK transmission in our DFT code (379 atoms): 286 s on one H100.", "r²SCAN transmission in our DFT code (378 atoms): 254 s on one H200.", "PBEsol transmission in our DFT code (378 atoms): 226 s on one H200.", "LAK transmission in our DFT code (378 atoms): 264 s on one H200.", "r²SCAN relaxation of the boundary with its guests taken out again, in our DFT code (249 atoms): 19 s on one H100."]}